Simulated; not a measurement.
{"formula": "Pd2Bi", "space_group": "I4/mmm", "property": "optical response and colour of a metal", "method": {"name": "r²SCAN", "program": "dft", "known_error": "In our tests on 21 metals, its reflectance near 633 nm missed the measured one by 4 percentage points in the median, but by 19 to 28 in copper, TiN and AuAl₂, and in an earlier test by 38 in VN."}, "notes": ["The spectrum is that of independent particles, without local fields or spin–orbit coupling. The free electrons' damping isn't calculated, but taken as 0.1 eV. The transitions between bands are smeared by 0.1 eV, and their lifetimes, which would smooth peaks and dips, are left out.", "A reflectance is a flat surface's at normal incidence, and the colour is that of its mirror reflection in daylight. They and ε are means over polarisations. The film is free-standing and has that mean ε, and the sunlight is AM1.5G. The sphere is far smaller than the wavelength, and a value for a range is a mean over photon energy. The dip is the lowest clear local minimum from 390 to 750 nm, and its place is only rough.", "The lowest plasmon is taken as the first energy at which ε₁ rises through zero with an ε₂ under 2, or under 5 if that zero is sharp. The strongest peak of energy loss can lie far higher. Over 8 eV ε₁ often grazes zero, so the plasmon can be many eV wide, and another zero could have counted. Its energy hasn't been tested against measurement."], "caution": "The crystal's structure or ground state is in some doubt; see the notes after the results.", "structure": {"cell": {"a": 3.615, "c": 8.535}, "sites": [["Pd", "4e", 0, 0, 0.33], ["Bi", "2a", 0, 0, 0]], "relaxed_in": "r²SCAN", "starting_structure": "a calculated one from the Alexandria database"}, "values": {"unscreened_plasma_energy_of_free_electrons_eV": 6.82, "polarisation_of_plasmon_and_onset": "none, as they are those of the mean ε", "lowest_plasmon_eV": 15.21, "interband_onset_eV": null, "reflectance_percent": {"450 nm": 53, "550 nm": 51, "633 nm": 54, "650 nm": 55}, "permittivity_at_633_nm": {"ε1": -3.3, "ε2": 16}, "dip_in_reflectance": {"wavelength_nm": 540, "reflectance_percent": 51}, "interband_ε2": {"0.5 eV": 23, "0.75 eV": 21, "1 eV": 17, "1.25 eV": 19, "1.5 eV": 17, "2 eV": 15, "3 eV": 15, "5 eV": 8.3}, "plasmonic_quality_−ε1/ε2_at_633_nm": 0.21, "colour_CIELAB": {"L*": 77, "a*": 3, "b*": -1, "C*": 3}, "sunlight_absorbed_by_an_opaque_piece_percent": 36, "daylight_through_a_10_nm_film_percent": 28, "width_of_hyperbolic_range_eV": 0.0, "absorption_of_a_small_sphere_in_water_um2_per_um3": {"400 to 700 nm": 16, "700 to 1350 nm": 6.1}, "mean_interband_ε2_from_800_to_2500_nm": 19}, "ground_state": {"method": "r²SCAN", "program": "dft", "energy_above_hull_meV_per_atom": 31, "magnetic_order": "none"}, "notes_on_the_results": {"notes": ["The free electrons' plasma energy is 6.82 eV (6.8 across c and 6.9 along c). The mean ε₁ first rises through zero at 9.32 eV, but with an ε₂ of 2.6 that is too damped to count as a plasmon. With such a loss a zero counts only if its width is under a fifth of its energy, and this one's width is more than that energy. The lowest zero that is sharp, or has little loss, is the plasmon at 15.21 eV.", "The mean ε₂ of the transitions between bands is already over 1 at 0.3 eV, the lowest energy that is looked at, so no onset is given. A clear window, in which it stays under 1 just above the plasmon, is looked for only where the plasmon lies under 5 eV.", "The absorption of a small sphere of it in water has no strong, clear peak between 0.5 and 5 eV, but rises to 62 μm² per μm³ by 5 eV. The sphere's plasmon needs ε₁ near −3.5 and a small ε₂.", "From 4.33 eV to 5.00 eV, ε₁ is negative for one polarisation and positive for another, and that is the widest of several such stretches. But to count as hyperbolic it has to be larger in size than ε₂ in both, and no such range is 0.05 eV wide. Within that stretch it comes nearest at 4.72 eV, where ε is −2.2 + 8.5i across c and 1.1 + 8.5i along c.", "The remaining notes are on the crystal's structure and ground state.", "Only estimates put some other structures of this formula higher, so one may still be lower. They rest partly on a stored DFT result in the DFT code's r²SCAN+rVV10, shifted by a fit to the scale of the DFT code's r²SCAN, and partly on a structure that a learned potential relaxed, and DFT didn't."]}, "run_times": {"this_property": ["r²SCAN single point with independent-particle optics (3 atoms, 1,125 k-points, 55 bands, k·p interpolation between the k-points): 42 s on 4 vCPUs (AMD EPYC)."]}}